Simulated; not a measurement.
{"formula": "LiAgH2F8", "space_group": "P-1", "property": "orbital make-up of the electronic states", "method": {"name": "r²SCAN+rVV10, with Löwdin's projections of the states", "program": "our DFT code", "known_error": "In our tests on 61 crystals, our DFT code and VASP agreed within 0.05 eV on a centre and 1 point on a share nine times in ten, but another choice of orbitals often changes a share by 10 to 60% of itself, and typically moves a centre by 0.1 eV, or by 0.3 for an early metal's d and 0.7 for a metal's p."}, "notes": ["Our DFT code projects the states on free atoms' orbitals, made orthogonal by Löwdin's method, and our own script averages over energy, so counts and shares are approximate.", "A shell's centre is the mean energy of the middle 80% of its filled states, over all its element's atoms, and its marks are the means around their 10% and 90% points. Its count includes its share of the bonds, so a formally empty shell has one too.", "What a shell has below the lowest energy that is counted, as in the 2s bands of N, O and F, is left out, so its count can be short.", "Energies are from the valence-band top, and states are counted down to −12 eV. A shell may have gaps between its marks, so its centre is a mean and needn't be a level. Weight in a distant band can pull a mark far out, and the centre too.", "The shares of the highest filled and the lowest empty state are means over any states that are degenerate with them. Those within 0.3 eV can differ, since a flatter band nearby can outweigh that state.", "The rest of the states lies in shells that aren't named, such as most elements' outer s, or in no orbital, as between the atoms. Most metals' empty p shells aren't projected on, so their neighbours' counts and shares take in part of that weight.", "The remaining notes are on the crystal's structure and ground state.", "In our tests on oxides and fluorides of Cu or Ag that is beyond divalent, the gap in r²SCAN+rVV10 was typically 45 to 65% narrower than HSE06's, which may itself be too wide."], "structure": {"cell": {"a": 4.617, "b": 4.738, "c": 6.014, "alpha": 88.25, "beta": 88.53, "gamma": 88.62}, "sites": [["Li", "1a", 0, 0, 0], ["Ag", "1b", 0, 0, 0.5], ["H", "2i", 0.3154, 0.3605, 0.8125], ["F", "2i", 0.2, 0.8082, 0.7332], ["F", "2i", 0.2249, 0.8411, 0.2653], ["F", "2i", 0.2594, 0.3015, 0.5173], ["F", "2i", 0.277, 0.3061, 0.9621]], "relaxed_in": "r²SCAN+rVV10", "starting_structure": "a calculated one from the Alexandria database"}, "values": {"filled_shells": {"Ag 4d": {"electrons_per_atom": 8.3, "centre_eV": -5.34, "lower_mark_eV": -6.3, "upper_mark_eV": -1.4}, "H 1s": {"electrons_per_atom": 0.2, "centre_eV": -4.81, "lower_mark_eV": -5.5, "upper_mark_eV": -4.0}, "F 2p": {"electrons_per_atom": 5.5, "centre_eV": -1.61, "lower_mark_eV": -4.8, "upper_mark_eV": -0.4}}, "shares_within_0.3_eV_of_the_valence_band_top_percent": {"F 2p": 88, "Ag 4d": 11, "the rest": 1}, "shares_within_0.3_eV_of_the_conduction_band_bottom_percent": {"F 2p": 64, "Ag 4d": 34, "the rest": 2}, "shares_of_the_highest_filled_state_percent": {"F 2p": 85, "Ag 4d": 14, "the rest": 1}, "shares_of_the_lowest_empty_state_percent": {"F 2p": 63, "Ag 4d": 35, "the rest": 2}}, "ground_state": {"method": "r²SCAN+rVV10", "program": "our DFT code", "energy_above_hull_meV_per_atom": 28, "magnetic_order": "none"}, "run_times": {"this_property": ["Our DFT code, r²SCAN+rVV10 single point with density of states (12 atoms, 144 k-points, 1,296-point k-mesh for the density of states): 35 s on 16 vCPUs (Intel Xeon)."]}}